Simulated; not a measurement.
{"film": "amorphous In–Ga–Zn oxide (In:Ga:Zn = 3:2:1)", "defect": "an oxygen vacancy", "method": "Plane-wave PAW DFT in VASP 6.6.1, with the potentials In_d, Ga_d_GW, Zn, O and H, at 450 eV, in a periodic amorphous cell of about 72 metal atoms, made self-consistent at the one k-point (¼, ¼, ¼). Each run begins with a rough one in PBEsol, which in a charged cell gives a BRMIX warning, as it starts from neutral atoms. Every run is a single point at a structure that r²SCAN relaxed in our DFT code, in a cell that a learned potential had quenched. A defect's structure is a minimum from a search about one site. It needn't be the lowest there, nor its charge the stable one. The cell has one defect for about 100 O, and a uniform background cancels any charge. Its O are matched to the perfect film's by the least movement, which also names any vacant site, and a distance from the defect is from the nearest of that site and its H. r²SCAN and LAK are meta-GGAs, and HSE06 is a screened hybrid. A quadrupole coupling, as NMR sees it, is C_Q = eQV_zz/h, where V_zz is the largest principal value in size of the electric field gradient at the nucleus, with the atoms at rest and no spin. η is that tensor's asymmetry, from 0 to 1, and near 1 the sign of C_Q means little. Q is 2.85783 for ²H, −25.58 for ¹⁷O, 772 for ¹¹⁵In, 107 for ⁷¹Ga and 122 for ⁶⁷Zn, in mb (Pyykkö, Mol. Phys. 116, 1328, 2018), the last good to 8%. The cores are frozen, so their polarisation is left out. The atoms described are any H, any hydroxyl's O, the nearest metal to any H on metal and, where electrons are trapped, the nearby metal or pair of metals whose spheres gain most s electrons in r²SCAN. Beside an H, those must also match the metals that hold the electrons in our DFT code. If that leaves no O or no metal, the most changed one is added, which is that within 4 Å whose 1s level the defect moves most, up or down. In, Ga and Zn count as bonded to O within 2.65, 2.35 and 2.5 Å, and to H within 2.45, 2.2 and 2.25, and H to O within 1.3.", "film's_making": "The film is modelled by 8 cubic, periodic and stoichiometric cells of 174 atoms, with no surface and no hydrogen of their own. A learned potential cooled each from a melt, at 10 K/ps from 1,900 to 700 K, at no pressure. r²SCAN relaxed the cells to zero pressure, though a cube keeps a shear stress of about 1 GPa, and aged them: it put a vacancy (neutral, and +2) or a proton at each O, or a hydride beside each metal atom, relaxed, undid that and relaxed again, and kept any form that was over 0.04 eV lower with no O–O or metal–metal bond. A wider search can still find lower ones. A sputtered or ALD film isn't made so, and its structure may differ.", "known_errors": "Against PySCF's r²SCAN with all electrons in 11 small molecules, the gradients at In, Ga and Zn were on average 10 to 12% too small with the usual potentials, and 2 to 4% with semicore ones, which free the next s and p shells. With either they were about 4% too small at O, and 3% too large at H. In four cells of amorphous InGaZnO₄, semicore potentials raised In's by 10%, Ga's by 9% and Zn's by 4%. No value here is corrected for that. In five defects' cells with the usual potentials, a cutoff of 600 eV or four k-points moved an element's in r²SCAN by under 1% on average. No larger cell was tried, and no second code has repeated a film.", "lab_check": "Against seven measured couplings of Zn, Ga and O in crystalline oxides and hydroxides, r²SCAN's median miss was 20%, which misses our bar of 15%, LAK's 20% and HSE06's 18%. r²SCAN's were 20 to 26% too small at three Ga, 43% at the one Zn, and up to 17% too large at three O. With semicore potentials, which we tried afterwards, its median miss was 18%. We found none at In or H, or in a film.", "series": "Quadrupole couplings: oxygen vacancies in amorphous In–Ga–Zn oxide (In:Ga:Zn = 3:2:1)", "cell": {"name": "cell 8, site 107", "atoms_with_no_defect": "In36 Ga24 Zn12 O102", "side_Å": 13.08, "film's_density_g/cm³": 6.15}, "charge": "0", "metals_about_the_vacant_site_in_the_perfect_film": "InGaZn2", "atoms_within_4_Å_of_the_defect_or_described_below,_by_their_numbers_in_this_cell,_xyz_in_Å": "the vacant site: 0.00 0.00 0.00; In 17: -0.80 1.37 -0.71; Zn 62: -1.07 -0.78 1.31; Zn 65: 1.28 1.02 1.49; Ga 54: 0.59 -1.11 -2.24; O 91: 0.57 -2.43 -0.89; O 140: 0.27 -0.21 2.67; O 89: 0.16 0.72 -2.62; O 116: 0.01 2.62 1.08; O 153: 2.86 -0.06 0.93; O 115: -1.46 -1.47 -2.41; O 106: -2.72 0.19 1.75; O 107: -2.91 1.28 -1.11; O 112: -2.07 -2.49 0.99; O 87: 2.55 -0.68 -2.13; In 35: -1.52 -3.10 -0.99; Ga 57: 3.51 -0.98 -0.54; O 144: -0.72 3.41 -1.61; Ga 55: -3.84 0.52 0.33", "about_this_form": ["In r²SCAN this form's highest filled level lies 0.3 to 0.7 eV under the conduction edge. ", "The film doesn't go back once this defect is undone, so its changes include a lasting rearrangement."], "nuclei": [{"nucleus": "¹⁷O of atom 87", "is": "the most changed O within 4 Å", "neighbours_(and_how_many_O_each_metal_has)": "Ga at 1.88 Å (4 O), Ga at 2.01 Å (5 O), In at 2.13 Å (5 O), In at 2.45 Å (5 O)", "from_the_defect_Å": 3.39, "in_the_perfect_film": "Ga at 1.93 Å (4 O), Ga at 2.00 Å (5 O), In at 2.17 Å (5 O), In at 2.46 Å (5 O)", "moved_from_there_Å": 0.19, "in_the_perfect_film_in_r²SCAN": {"C_Q_MHz": 2.76, "η": 0.3}, "C_Q_MHz": {"r²SCAN": 2.84, "LAK": 2.68, "HSE06": 2.97}, "η": {"r²SCAN": 0.9, "LAK": 0.87, "HSE06": 0.93}}, {"nucleus": "¹¹⁵In of atom 17", "is": "a metal with a share of the trapped electrons", "neighbours": "O at 2.15, 2.23, 2.23 and 2.33 Å; nearest metal Zn at 2.97 Å", "from_the_defect_Å": 1.74, "in_the_perfect_film": "O at 2.06, 2.08, 2.10, 2.19 and 2.20 Å; nearest metal Ga at 3.01 Å", "moved_from_there_Å": 0.38, "s_electrons_gained_in_r²SCAN": 0.16, "in_the_perfect_film_in_r²SCAN": {"C_Q_MHz": 174, "η": 0.94}, "C_Q_MHz": {"r²SCAN": -181, "LAK": -196, "HSE06": -202}, "η": {"r²SCAN": 0.2, "LAK": 0.19, "HSE06": 0.19}}], "other_atoms_within_4_Å": {"columns": "the atom (and its neighbours), its distance from the defect in Å, C_Q in MHz in the perfect film in r²SCAN, the same here in r²SCAN, LAK and HSE06, and η here in r²SCAN", "rows": ["Zn 62 (3 O, was 4 O) 1.86 -19.3 20.6 19.8 19.7 0.71", "Zn 65 (4 O, was 5 O) 2.21 10.8 13.3 13.4 13.2 0.26", "Ga 54 (5 O) 2.57 -7.5 -15.8 -16.1 -16.5 0.27", "O 91 (InGa2) 2.65 4.89 -4.78 -4.64 4.98 0.98", "O 140 (GaZn3) 2.69 -2.15 -2.77 -2.62 -2.84 0.35", "O 89 (In2Ga2) 2.72 3.97 -4.02 -3.93 -4.13 0.95", "O 116 (InGaZn2) 2.83 -4.08 -4.30 -4.19 -4.44 0.39", "O 153 (Ga2Zn) 3.00 5.73 5.95 5.55 6.15 0.12", "O 115 (In3Ga) 3.18 1.65 3.01 2.89 3.16 0.65", "O 106 (InGaZn) 3.24 4.42 4.59 4.27 4.72 0.69", "O 107 (In2Ga) 3.37 3.83 3.32 3.09 3.47 0.26", "O 112 (In3Zn) 3.38 -2.02 -2.72 -2.55 -2.81 0.73", "In 35 (5 O) 3.59 -212 -186 -185 -197 0.65", "Ga 57 (4 O) 3.68 8.1 5.2 5.2 5.4 0.34", "O 144 (In2GaZn) 3.84 -2.78 -2.75 -2.60 -2.86 0.56", "Ga 55 (4 O) 3.89 15.3 13.0 13.2 13.6 0.15"]}, "run_times": ["r²SCAN ground state, with core levels and field gradients, in VASP, 2 runs (173 to 174 atoms): 703 to 940 s each on 16 vCPUs (AMD EPYC, Intel Xeon).", "LAK ground state, with core levels and field gradients, in VASP (173 atoms): 727 s on 16 vCPUs (AMD EPYC).", "HSE06 ground state, with core levels and field gradients, in VASP (173 atoms): 2,559 s on 16 vCPUs (Intel Xeon)."]}